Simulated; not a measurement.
{"formula": "Cu3P4S3Br3", "space_group": "Pnma", "property": "point defect", "of": {"defect": "Cl on Br's site", "site": ["Br", "8d", 0.1959, 0.0488, 0.836]}, "method": {"name": "HSE06 supercell at one k-point, with the atoms held where r²SCAN left them after a search in PBEsol, and corrected for its size", "program": "VASP 6.6.1, with our DFT code for the band gap and the permittivities, and pydefect 0.10.1 for the correction"}, "notes": ["VASP then ran HSE06 on one of the defect's structures and on the perfect cell, with the atoms held. Those are the states that were stable in r²SCAN or might become so, and the hybrid hasn't tested any other charge. The valence-band top is the perfect cell's highest level, moved by r²SCAN's step from its k-point to the true top, and the gap of 2.7 eV is HSE06's by our DFT code.", "An electron that might trap itself beside it wasn't sought. Only the nearest neighbours are listed, so longer bonds may be left out.", "The remaining notes are on the crystal's structure and ground state.", "r²SCAN binds monovalent Cu in halides too weakly against divalent Cu and the metal, by 0.3 to 0.5 eV for each Cu atom in our tests against measurement. So it makes the real CuCl, CuBr and CuI unstable, and halides with less Cu too stable.", "r²SCAN puts Cu's and Ag's filled d levels too high, so such a compound's gap is typically 0.6 to 1.1 eV too narrow, and can close."], "caution": "Some of these results are doubtful; see the notes after them.", "values": {"host_band_gap_eV": 2.71, "stable_charges": [0], "transition_levels": []}, "structure": {"cell": {"a": 18.899, "b": 9.852, "c": 6.611}, "sites": [["Cu", "4c", 0.1335, 0.25, -0.0224], ["Cu", "8d", 0.1843, 0.0172, 0.4688], ["P", "4c", 0.0232, 0.25, 0.8982], ["P", "4c", 0.3508, 0.25, 0.5622], ["P", "8d", 0.1147, 0.6345, 0.3373], ["S", "4c", 0.4415, 0.25, 0.3818], ["S", "8d", 0.0086, 0.5856, 0.2837], ["Br", "4c", 0.1566, 0.25, 0.3414], ["Br", "8d", 0.1959, 0.0488, 0.836]], "relaxed_in": "r²SCAN", "starting_structure": "a calculated one from the Materials Project"}, "ground_state": {"method": "r²SCAN", "program": "our DFT code", "energy_above_hull_meV_per_atom": 14, "magnetic_order": "none"}, "notes_on_the_results": {"notes": ["Charges from +2 to −2 were calculated, in a supercell of 104 atoms whose images lie 11.9 Å apart. There, at one mean-value k-point, away from Γ, VASP relaxed 16 defect structures with PBEsol, and then, with r²SCAN, the best at each charge that the defect held. A relaxation stops, often at its first step in the second functional, once it is predicted to gain under 4 meV more in the first or 8 meV in the second, and that gain is counted. One that runs out of steps may have up to 50 meV left. The size correction (after Kumagai and Oba) uses a static permittivity of 5.8 to 7.4 by axis. Of two sites it is on the one that is lowest at a charge of 0, by 0.01 eV in PBEsol. Its other charges were started only there, and on another site its levels may differ.", "The defect is neutral at every Fermi level, with no level found in the gap. No positive state was found to be stable in the gap. No negative state was found to be stable in the gap.", "Counting from the valence-band top, the study from r²SCAN's energies, in the same gap, has no level in the gap.", "At a charge of 0, it has 3 Cu at 2.33 to 2.42 Å, where Br had 3 Cu at 2.46 to 2.51 Å.", "HSE06 often makes so wide a gap too narrow, by a few tenths of an eV or, in the widest, by over 2 eV, so levels may lie further from one edge or both than is given, and one just inside the true gap may be missed."], "on_the_method": {"known_error": "This sort of defect wasn't checked systematically, but donors' levels deeper than 0.1 eV were 0.3 eV from measured ones on average, and anion vacancies' 0.5 eV."}}, "run_times": {"this_property": ["Our DFT code, r²SCAN single point (52 atoms, 8 k-points): 27 s on 4 vCPUs (AMD EPYC).", "Our DFT code, HSE06 single point with band energies (52 atoms, 4 k-points, bands at 1 k-point): 3.5 min on 32 vCPUs (AMD EPYC).", "Our DFT code, r²SCAN single point with band energies (52 atoms, 30 k-points, bands at 4 k-points): 26 s on 16 vCPUs (AMD EPYC).", "Our DFT code, r²SCAN DFPT Γ-point phonons, permittivity and Born charges with their ground state (52 atoms, 12 k-points, further k-points of its own for the field's response): 5.8 min on 16 vCPUs (AMD EPYC).", "pydefect, finite-size charge corrections, 12 runs: 2 to 3 s each on 4 vCPUs, summing to 28 s.", "Its runs, timed or not, include those on the perfect crystal, and the semilocal search for the defect's structures."]}}